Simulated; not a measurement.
{"formula": "YTaO4", "space_group": "P2_1/c", "property": "band gap", "method": {"name": "HSE06, without phonons or spin–orbit coupling, but for the values that name the coupling", "program": "dft"}, "notes": ["The change that spin–orbit coupling makes to the gap is from HSE06 made self-consistent with it."], "caution": "The crystal's structure or ground state is in some doubt; see the notes after the results.", "structure": {"cell": {"a": 5.847, "b": 4.958, "c": 5.769, "beta": 110.11}, "sites": [["Y", "2a", 0, 0, 0], ["Ta", "2d", 0.5, 0, 0.5], ["O", "4e", 0.1766, 0.1584, 0.3821], ["O", "4e", 0.3793, 0.715, 0.6844]], "relaxed_in": "r²SCAN", "starting_structure": "a calculated one from the Alexandria database"}, "values": {"band_gap_eV": 4.3, "gap_type": "direct", "valence_top_at": "Γ", "conduction_bottom_at": "Γ", "least_direct_gap_eV": 4.3, "band_gap_with_spin_orbit_eV": 4.29, "least_direct_gap_with_spin_orbit_eV": 4.29}, "measured": ["Measured on YTaO4 (P2/c): band gap 5.1 eV (powder, absorption edge and luminescence excitation).", "Measured on YTaO4 (C2/c): band gap 5.0 eV (transmittance).", "Measured on YTaO4 (phase not stated): optical gap 5.0 eV (luminescence excitation spectrum).", "Measured on YTaO4 (C2/c): optical gap 5.0 eV (single crystal, absorption edge from Tauc plots of polarized transmittance).", "Measured on YTaO4 (phase not stated): optical gap 5.1 eV (undoped, absorption and luminescence spectra)."], "ground_state": {"method": "r²SCAN", "program": "dft", "energy_above_hull_meV_per_atom": 83, "band_gap_eV": 3.27, "band_gap_with_spin_orbit_eV": 3.25, "magnetic_order": "none"}, "notes_on_the_results": {"notes": ["The remaining notes are on the crystal's structure and ground state.", "The crystal lies 83 meV per atom above another structure of this formula, a measured one (COD 1535553) in space group P2/c."], "on_the_method": {"known_error": "In our tests on 35 oxides of early transition metals to which it gave over 4 eV, HSE06's gap was always wider than the measured one, mostly an edge of absorption, by 1.0 eV on average."}}, "run_times": {"this_property": ["HSE06 single point with band energies (12 atoms, 36 k-points, bands at 3 k-points): 10 s on 16 vCPUs (AMD EPYC).", "HSE06 single point (12 atoms, 24 k-points): 8 s on 16 vCPUs (AMD EPYC).", "HSE06+SOC single point (12 atoms, 24 k-points): 33 s on 16 vCPUs (AMD EPYC).", "Together these used 14 vCPU-minutes."]}}